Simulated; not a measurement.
{"formula": "CdO", "space_group": "R3m", "property": "electronic permittivity and Born charges", "method": {"name": "HSE06 perturbation theory, with the ions held, on the structure from r²SCAN", "program": "dft", "known_error": "In our tests of HSE06 on 19 crystals without moments, the electronic permittivity was typically 2% from the measured one, and at worst 35% too low."}, "notes": ["The structure's stability wasn't tested in HSE06.", "The remaining notes are on the crystal's structure and ground state.", "The gap of an oxide of Zn, Cd, In or tetravalent Sn in r²SCAN is often half the real one."], "caution": "Some of these results are doubtful; see the notes after them.", "values": {"electronic_permittivity": null, "refractive_index": null, "principal_refractive_indices": null, "birefringence": null, "reflectance_below_the_gap": null, "electronic_polarisability_Å3_per_formula_unit": null, "electronic_permittivity_tensor": null, "born_charges_e": null}, "structure": {"cell": {"a": 3.618, "c": 25.872}, "sites": [["Cd", "3a", 0, 0, 0], ["Cd", "3a", 0, 0, 0.2219], ["Cd", "3a", 0, 0, 0.4441], ["O", "3a", 0, 0, 0.0852], ["O", "3a", 0, 0, 0.3075], ["O", "3a", 0, 0, 0.5293]], "relaxed_in": "r²SCAN", "starting_structure": "a calculated one from the Alexandria database"}, "ground_state": {"method": "r²SCAN", "program": "dft", "energy_above_hull_meV_per_atom": 84, "magnetic_order": "none"}, "notes_on_the_results": {"notes": ["The numbers that follow are only as calculated, and are too unsure to count as results. The response to a field didn't converge with the k-points of our usual mesh, and no finer one was run.", "Electronic permittivity ε∞, with the ions held: 4.60 in the plane of a and b and 4.59 along c, with a mean of 4.59. Well below the gap and above the vibrations, the mean gives a refractive index of 2.143, and the birefringence is 0.003, with the lower index for a field along c.", "Born charges in e, as means over directions: Cd1 +2.30, Cd2 +2.31, Cd3 +2.30, O1 −2.30, O2 −2.31, O3 −2.30.", "Where the gap without exact exchange is narrow or closed, as it is here, HSE06's electronic permittivity can be far off.", "The remaining notes are on the crystal's structure and ground state.", "The crystal lies 84 meV per atom above another structure of this formula, a measured one (COD 9006671) in space group Fm-3m."]}, "run_times": {"this_property": ["HSE06 single point (6 atoms, 100 k-points): 12 s on 16 vCPUs (AMD EPYC).", "HSE06 DFPT permittivity and Born charges with their ground state (6 atoms, 100 k-points): 7.8 min on 16 vCPUs (AMD EPYC).", "Together these used 2.1 vCPU-hours."]}}